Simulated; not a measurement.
{"formula": "Cd3Ga2Cl8", "space_group": "C2/m", "property": "electric field gradients and quadrupole couplings", "method": {"name": "r²SCAN+rVV10", "program": "dft", "known_error": "In our tests on 74 crystals, 83 quadrupole couplings of various elements lay typically 10% from the measured ones, and within 25% four times in five, though small ones can be far off."}, "notes": ["The gradients are for atoms at rest. Vzz is the tensor's principal value of largest size. A coupling is the size of eQVzz/h, for the isotope's tabulated quadrupole moment Q (Stone, IAEA, INDC(NDS)-0833, 2021). A site's number counts its element's sites in the structure's order.", "The remaining notes are on the crystal's structure and ground state.", "The gap of a halide in r²SCAN+rVV10 is typically 25 to 35% too narrow, by our tests."], "structure": {"cell": {"a": 13.896, "b": 7.727, "c": 6.608, "beta": 90.26}, "sites": [["Cd", "2a", 0, 0, 0], ["Cd", "4h", 0, 0.2555, 0.5], ["Ga", "4i", 0.2863, 0, 0.9911], ["Cl", "4i", 0.1044, 0, 0.3367], ["Cl", "4i", 0.3885, 0, 0.641], ["Cl", "8j", 0.1048, 0.24, 0.8289]], "relaxed_in": "r²SCAN+rVV10", "starting_structure": "a calculated one from the Alexandria database"}, "values": {"sites": {"Cd1": {"Vzz_1e21_V_per_m2": 2.12, "asymmetry": 0.04}, "Cd2": {"Vzz_1e21_V_per_m2": 1.53, "asymmetry": 0.62}, "Ga": {"Vzz_1e21_V_per_m2": -1.21, "asymmetry": 0.52, "isotope": "69Ga", "quadrupole_coupling_size_MHz": 4.99, "highest_NQR_line_MHz": 2.61}, "Cl1": {"Vzz_1e21_V_per_m2": -1.97, "asymmetry": 0.06, "Vzz_axis": "at 51° to its shortest bond (to Cd)", "isotope": "35Cl", "quadrupole_coupling_size_MHz": 3.9, "highest_NQR_line_MHz": 1.95}, "Cl2": {"Vzz_1e21_V_per_m2": -9.34, "asymmetry": 0.3, "Vzz_axis": "at 82° to its shortest bond (to Cd)", "isotope": "35Cl", "quadrupole_coupling_size_MHz": 18.4, "highest_NQR_line_MHz": 9.36}, "Cl3": {"Vzz_1e21_V_per_m2": -8.77, "asymmetry": 0.27, "Vzz_axis": "at 82° to its shortest bond (to Cd)", "isotope": "35Cl", "quadrupole_coupling_size_MHz": 17.3, "highest_NQR_line_MHz": 8.77}}}, "ground_state": {"method": "r²SCAN+rVV10", "program": "dft", "energy_above_hull_meV_per_atom": 86, "magnetic_order": "none"}, "notes_on_the_results": {"notes": ["By Löwdin's projections, Cl1's p orbital along the axis of Vzz holds 1.89 electrons, and the two across it 1.87 each on average; Cl2's p orbital along the axis of Vzz holds 1.95 electrons, and the two across it 1.82 each on average; Cl3's p orbital along the axis of Vzz holds 1.93 electrons, and the two across it 1.82 each on average. These counts move charge from anions to cations, so they compare only between sites with like neighbours, and to about 0.03 electron. In our tests an imbalance of under 0.2 electron followed the gradient poorly."]}, "run_times": {"this_property": ["r²SCAN+rVV10 single point with electric field gradients (13 atoms, 120 k-points): 22 s on 16 vCPUs (Intel Xeon).", "r²SCAN+rVV10 single point (13 atoms, 120 k-points): 15 s on 16 vCPUs (Intel Xeon).", "Together these used 9.9 vCPU-minutes."]}}